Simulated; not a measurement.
{"film": "amorphous In–Ga–Zn oxide (In:Ga:Zn = 4:2:3)", "defect": "one added H", "method": "Plane-wave PAW DFT in VASP 6.6.1, with the potentials In_d, Ga_d_GW, Zn, O and H, at 450 eV, in a periodic amorphous cell of about 72 metal atoms, made self-consistent at the one k-point (¼, ¼, ¼). Each run begins with a rough one in PBEsol, which in a charged cell gives a BRMIX warning, as it starts from neutral atoms. Every run is a single point at a structure that r²SCAN relaxed in our DFT code, in a cell that a learned potential had quenched. A defect's structure is a minimum from a search about one site. It needn't be the lowest there, nor its charge the stable one. The cell has one defect for about 100 O, and a uniform background cancels any charge. Its O are matched to the perfect film's by the least movement, which also names any vacant site, and a distance from the defect is from the nearest of that site and its H. r²SCAN and LAK are meta-GGAs, and HSE06 is a screened hybrid. A shift is a core electron's binding energy, as XPS sees it, less its element's mean in the perfect cell. An initial-state shift has no hole, and is that of the depth of r²SCAN's 1s level, for the metals too. A shift with the hole comes from the cost in total energy of taking an electron from one atom's O 1s, In 3d, Ga 2p or Zn 2p shell and out of the cell, while the valence electrons relax, without spin, and the atoms and the other core electrons are held. That cost less the 1s level's depth is set against its mean over eight O, or two atoms of that metal, drawn at random from the perfect cell, and the difference is added to the initial-state shift. A defect's cell is aligned with the perfect one on the levels of the half of the atoms that lie furthest from the defect. The atoms described are any hydroxyl's O, the nearest metal to any H on metal and, where electrons are trapped, the nearby metal or pair of metals whose spheres gain most s electrons in r²SCAN. Beside an H, those must also match the metals that hold the electrons in our DFT code. If that leaves no O or no metal, the most changed one is added, which is that within 4 Å whose 1s level the defect moves most, up or down. In, Ga and Zn count as bonded to O within 2.65, 2.35 and 2.5 Å, and to H within 2.45, 2.2 and 2.25, and H to O within 1.3.", "film's_making": "The film is modelled by 6 cubic, periodic and stoichiometric cells of 168 atoms, with no surface and no hydrogen of their own. A learned potential cooled each from a melt, at 10 K/ps from 1,900 to 700 K, at no pressure. 2 more of this film's cells were dropped for beginning to crystallise. r²SCAN relaxed the cells to zero pressure, though a cube keeps a shear stress of about 1 GPa, and aged them: it put a vacancy (neutral, and +2) or a proton at each O, or a hydride beside each metal atom, relaxed, undid that and relaxed again, and kept any form that was over 0.04 eV lower with no O–O or metal–metal bond. A wider search can still find lower ones. A sputtered or ALD film isn't made so, and its structure may differ.", "known_errors": "An initial-state shift can have the wrong sign beside a defect: in our first 450 or so defects, r²SCAN's hole added 0.4 to 1.0 eV at a hydroxyl, and took 0.3 to 1.0 eV from a metal with trapped electrons, 0.2 ± 0.1 from a hydride's metal and 0.1 ± 0.2 from an O beside a vacancy. Beside a charged defect that was alone, with no free carriers, the shifts would be roughly 0.2 eV higher for each positive charge and lower for each negative one, which can be 100% of them, and that isn't added. The few drawn atoms leave the zero of the shifts with a hole unsure by about 0.04 eV, or 8% of a shift of 0.5 eV. In five defects' cells, a cutoff of 600 eV or four k-points moved r²SCAN's shifts by at most 0.01 eV, or 2% of their mean size. Between gases, such shifts were within about 5% of those of PySCF with all electrons, though each metal had only two or three gases. No larger cell was tried, and no second code has repeated a film.", "lab_check": "Against hydroxyls' measured O 1s shifts in eight crystalline hydroxides and oxyhydroxides, r²SCAN's were 14% (0.16 eV) off on average, mostly too small, which passes our bar of 25%. LAK's and HSE06's were 12% off. In amorphous InGaZnO₄, ZnGa₂O₄ and ZnAl₂O₄, seven separations of O 1s from a metal's line, less the same in that metal's own oxide, were 92% (0.23 eV) off in r²SCAN, which misses that bar, though the sources themselves scatter by 0.1 to 0.3 eV. The shifts of metal–metal bonds in GaSe and InSe had the right sign and were 33% too small, but are too few for a test. No shift at a vacancy or a hydride was checked.", "series": "XPS shifts: added H atoms in amorphous In–Ga–Zn oxide (In:Ga:Zn = 4:2:3)", "cell": {"name": "cell 6, site 152", "atoms_with_no_defect": "In32 Ga16 Zn24 O96", "side_Å": 13.03, "film's_density_g/cm³": 6.04}, "charge": "−1", "hydrogen_is": "H on metal", "atoms_within_4_Å_of_the_defect_or_described_below,_by_their_numbers_in_this_cell,_xyz_in_Å": "H 168: 0.00 0.00 0.00; In 17: -0.89 1.59 -0.82; In 26: 1.60 -1.19 -0.22; In 1: -0.88 -0.83 1.98; O 77: 0.48 -2.22 1.35; O 127: 2.53 0.83 0.45; O 76: 0.64 2.62 0.24; O 140: -1.83 0.25 -2.06; O 152: 0.17 -2.50 -1.38; O 72: -2.69 -0.43 1.13; Zn 58: 1.55 1.59 2.07; Zn 59: -1.36 -1.57 -2.21; O 157: 0.14 0.65 3.00; O 153: -2.35 2.24 0.50; O 110: 2.59 -0.91 -1.99; Ga 47: 2.38 2.39 -0.57; O 145: 2.11 2.11 -2.34; O 99: -0.89 2.73 -2.63; O 159: 3.32 -1.82 0.95; Zn 56: 0.06 -3.96 0.19", "about_this_form": ["This form came from a search for H on metal, which usually isn't the lowest at this charge: in r²SCAN a hydroxyl beside a metal–metal bond is often lower.", "The film doesn't go back once this defect is undone, so its changes include a lasting rearrangement."], "atoms": [{"line": "O 1s of atom 140", "is": "the most changed O within 4 Å", "neighbours_(and_how_many_O_each_metal_has)": "Zn at 1.88 Å (4 O), In at 2.05 Å (4 O), In at 2.17 Å (6 O)", "from_the_defect_Å": 2.76, "in_the_perfect_film": "Zn at 1.96 Å (4 O), In at 2.05 Å (4 O), In at 2.24 Å (6 O), In at 2.41 Å (5 O)", "moved_from_there_Å": 2.18, "initial-state_shift_in_r²SCAN_eV": -0.62, "of_which_the_change_from_the_perfect_film_eV": -1.12, "shift_with_the_hole_eV": {"r²SCAN": -0.81, "LAK": -0.83, "HSE06": -0.85}}, {"line": "In 3d of atom 17", "is": "the nearest metal to an H on metal", "neighbours": "O at 2.05, 2.07, 2.13 and 2.14 Å; H at 2.00 Å; nearest metal In at 3.30 Å", "from_the_defect_Å": 2.0, "in_the_perfect_film": "O at 2.03, 2.04, 2.05 and 2.07 Å; nearest metal Ga at 3.26 Å", "moved_from_there_Å": 0.2, "initial-state_shift_in_r²SCAN_eV": 0.01, "of_which_the_change_from_the_perfect_film_eV": -0.31, "shift_with_the_hole_eV": {"r²SCAN": -0.1, "LAK": -0.14, "HSE06": -0.1}}], "other_atoms_within_4_Å": {"columns": "the atom (and its neighbours), its distance from the defect in Å, its initial-state shift in r²SCAN, and the change in that from the perfect film, in eV", "rows": ["In 26 (5 O and 1 H, was 6 O) 2.01 0.23 0.31", "In 1 (4 O and 1 H, was 5 O) 2.32 0.28 0.17", "O 77 (In3Zn) 2.64 0.21 0.18", "O 127 (In2GaZn) 2.70 0.15 -0.04", "O 76 (In2GaZn) 2.71 0.15 -0.04", "O 152 (InGaZn2) 2.86 0.22 0.16", "O 72 (InGa2) 2.95 0.19 -0.14", "Zn 58 (5 O) 3.03 0.12 0.12", "Zn 59 (4 O) 3.03 -0.04 -0.57", "O 157 (In2Zn2, was In2Zn) 3.08 0.09 0.28", "O 153 (In2Ga) 3.29 0.07 -0.34", "O 110 (In2Zn) 3.39 -0.27 0.05", "Ga 47 (4 O) 3.42 -0.04 -0.03", "O 145 (InGaZn) 3.80 -0.21 -0.12", "O 99 (In2Zn2) 3.89 -0.24 -0.91", "O 159 (In4) 3.91 -0.36 0.10", "Zn 56 (5 O) 3.97 -0.22 -0.08"]}, "initial-state_shifts_in_r²SCAN_of_the_cell's_96_O": {"mean_change_from_the_perfect_film_of_the_12_within_4_Å_eV": -0.16, "greatest_eV": {"here": 0.72, "at_the_same_sites_in_the_perfect_film": 0.78}, "number_over_+0.8_eV": {"here": 0, "at_the_same_sites_in_the_perfect_film": 0}}, "rough_addition_to_the_shifts_beside_the_defect_if_it_were_alone,_with_no_background_or_free_carriers,_as_a_point_charge_in_the_film's_calculated_static_permittivity_eV": -0.2, "mean_seconds_for_one_hole_on_16_vCPUs,_with_the_last_two_starting_from_r²SCAN's_orbitals": {"the start in PBEsol": 262, "r²SCAN": 438, "LAK": 578, "HSE06": 3121}, "run_times": ["r²SCAN ground state, with core levels and field gradients, in VASP, 2 runs (168 to 169 atoms): 496 to 658 s each on 16 vCPUs (AMD EPYC).", "single points with a core hole in r²SCAN, then LAK, then HSE06, in VASP, 2 runs (169 atoms): 4,126 to 4,676 s each on 16 vCPUs (AMD EPYC, Intel Xeon).", "LAK ground state, with core levels and field gradients, in VASP (169 atoms): 697 s on 16 vCPUs (Intel Xeon).", "HSE06 ground state, with core levels and field gradients, in VASP (169 atoms): 3,509 s on 16 vCPUs (Intel Xeon)."]}